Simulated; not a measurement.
{"formula": "BaTiO3", "space_group": "P-3m1", "property": "spin–orbit splittings at the band edges", "method": {"name": "r²SCAN with spin–orbit coupling", "program": "dft", "known_error": "In our tests on 11 semiconductors with no atom heavier than tellurium, r²SCAN's split-off energies were typically 5% under the measured ones (in Carrier and Wei, arXiv:cond-mat/0403409), while its gaps are usually too narrow, and its spin splittings have had only one test against measurement (Sakano et al., arXiv:1205.3005)."}, "notes": ["The bands, and so the gap, were made self-consistent with spin–orbit coupling, with no atom moved.", "The crystal has an inversion, which with time reversal keeps every level twofold, so no band's spins are split.", "The remaining notes are on the crystal's structure and ground state.", "The crystal lies 35 meV per atom above another structure of this formula, a measured one (COD 9016624) in space group R3m.", "The gap in r²SCAN is typically 20 to 30% too narrow, by our tests."], "values": {"r²SCAN_gap_without_the_coupling_eV": 2.13, "r²SCAN_gap_with_the_coupling_eV": 2.12, "valence_top_at": "Γ", "conduction_bottom_at": "Γ", "valence_spin_splitting_meV": 0, "valence_spin_splitting_coefficient_α_eV_Å": 0, "conduction_spin_splitting_meV": 0, "conduction_spin_splitting_coefficient_α_eV_Å": 0}, "measured": ["Measured on BaTiO3 (P4mm): band gap 3.3 eV (n-type).", "Measured on BaTiO3 (tetragonal perovskite): band gap 3.2 eV (approximate value).", "Measured on BaTiO3 (perovskite): band gap 3.2 eV (approximate, undoped)."], "structure": {"cell": {"a": 5.717, "c": 11.769}, "sites": [["Ba", "1a", 0, 0, 0], ["Ba", "2d", "1/3", "2/3", 0.2137], ["Ba", "2d", "1/3", "2/3", 0.5915], ["Ti", "1b", 0, 0, 0.5], ["Ti", "2c", 0, 0, 0.2771], ["Ti", "2d", "1/3", "2/3", 0.9069], ["O", "3e", 0.5, 0, 0], ["O", "6i", 0.1508, 0.8492, 0.3933], ["O", "6i", 0.168, 0.832, 0.807]], "relaxed_in": "r²SCAN", "starting_structure": "a calculated one from the Alexandria database"}, "ground_state": {"method": "r²SCAN", "program": "dft", "energy_above_hull_meV_per_atom": 35, "magnetic_order": "none"}, "notes_on_the_results": {"notes": ["Without the coupling, the valence edge at A has three levels within 126 meV. With it, the second pair of levels there lies 94 meV lower than the first, and the third 153 meV lower. The closest fit to one threefold level has a split-off energy of 70 meV. That doesn't count as a value, since without the coupling another level lies only 194 meV beyond them, and may be among those pairs.", "Without the coupling, the conduction edge at Γ has three levels within 151 meV. With it, the second pair of levels there lies 144 meV higher than the first, and the third 163 meV higher. The closest fit to one threefold level has a split-off energy of 30 meV. That doesn't count as a value, since unrelated levels can fit so small an energy by chance."]}, "run_times": {"this_property": ["r²SCAN+SOC single point with band energies (25 atoms, 36 k-points, with a search for the band edges over many further k-points): 20 s on 16 vCPUs (AMD EPYC)."]}}